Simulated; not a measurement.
{"material": "amorphous Si₆₈N₂₄O₈ at 2.502 g/cm³", "nominal_atomic_percent": {"N": 24.0, "O": 8.0, "Si": 68.0}, "how_its_cells_were_made": "Learned potentials (NEPs) cooled 6 melts of about 100 atoms (starting temperature 3100 to 3900 K) at 5.4 to 27 K/ps, at the stated density. Of several coolings of each, the amorphous one of lowest energy was annealed by the learned potential PET-MAD. The amorphous ones were 6 from NEP89. VASP, in r²SCAN+rVV10 without spin, then relaxed each glass's atoms at 0 K. Springs hindered gas molecules from forming while it was hot. The density is an input. So fast a quench leaves far more dangling bonds than a real film has, and the composition may really crystallise or unmix.", "cells": 6, "density": {"method": "It's an input.", "g_per_cm3": 2.5}, "pressure": {"method": "The static pressure at that density, in r²SCAN+rVV10 by our DFT code.", "known_error": "It was within 1.5 GPa of VASP's in 19 films. It depends on the quench, and isn't a prediction of a deposited film's stress.", "gpa": -1.5}, "thermal_conductivity": {"method": "Calculated by the harmonic theory of Allen and Feldman, in r²SCAN+rVV10 without spin, by our plane-wave PAW DFT code. That relaxed each cell's atoms again at its volume, to 0.003 eV/Å, and found its force constants by perturbation theory, at 500 eV and the k-point (¼, ¼, ¼). They were interpolated to 4×4×4 wavevectors, with the long-ranged forces of the Born charges. Those forces are left out in cells 2, 3, 4 and 5, where the filled and empty levels at that k-point, which may be a defect's, lie within 0.5 eV, and the levels there are smeared by 0.05 eV. A mode's diffusivity sums its couplings to the others by the heat flux, and we gave that sum's delta function a Gaussian's standard deviation of 1.3 meV, which is four spacings of the lower half of the modes. The modes have Bose–Einstein statistics, and the structure is frozen at every temperature. Anharmonicity, the long free paths of sound waves, any electrons' heat and a film's interfaces are left out.", "known_error": "It failed its check, and can read far too low. For 17 films of silicon nitride, silicon and carbon at room temperature, it gave a median 0.7 of the measured value, and 0.4 to 1.0 for eight in ten. It told them apart no better than one constant does. Hydrogenated silicon came out at a third of the measured value, and a bulk diamond-like carbon at under a tenth. Three carbon films read 0.8 to 1.5 at room temperature, and 0.4 to 0.9 at 100 K.", "numerical_tests": "In tests on ten networks' cells, more k-points moved the value at 300 K by 1% or less, and the Born charges' forces by up to 3%. Twice the atoms raised silicon's by 11%. VASP's force constants, with our own sum, agreed within about 1% in one cell.", "cautions": ["Some of these results are doubtful; see the notes after them."], "at_300_k_w_per_m_k": 0.804, "its_standard_error_over_the_cells": 0.02, "by_cell_at_300_k_w_per_m_k": {"1": 0.85, "2": 0.771, "3": 0.828, "4": 0.753, "5": 0.763, "6": 0.86}, "thermal_diffusivity_at_300_k_mm2_per_s": 0.443, "by_temperature_w_per_m_k": {"100 K": 0.423, "150 K": 0.591, "200 K": 0.695, "250 K": 0.761, "300 K": 0.804, "400 K": 0.855, "500 K": 0.883, "600 K": 0.899}, "notes_on_the_results": {"cautions": ["In every cell, halving or doubling the Gaussian changes the value at 100 K by 11 to 17%."]}}, "minimum_thermal_conductivity": {"method": "Cahill and Pohl's formula, for comparison, with the speeds of sound from Voigt's averages of VASP's r²SCAN+rVV10 elastic constants. For those a learned potential proposed how the ions follow a strain.", "known_error": "For 17 films, the value at 300 K was a median 0.75 of the measured one, and 0.55 to 1.5 for eight in ten. It told them apart no better than one constant does.", "longitudinal_and_transverse_speeds_km_per_s": [8.11, 4.78], "at_300_k_w_per_m_k": 1.2, "at_high_temperature_w_per_m_k": 1.6}, "thermodynamics": {"method": "Our harmonic sums over the same r²SCAN+rVV10 modes of our DFT code, at constant volume.", "known_error": "They weren't checked against measurements. They leave out anharmonicity, expansion, the glass transition and the configurational entropy.", "heat_capacity_j_per_g_k": {"100 K": 0.248, "150 K": 0.414, "200 K": 0.546, "250 K": 0.648, "300 K": 0.726, "400 K": 0.832, "500 K": 0.896, "600 K": 0.937}, "vibrational_entropy_at_300_k_j_per_k_and_mole_of_atoms": 15.7, "zero_point_energy_mev_per_atom": 82.5}, "vibrations": {"method": "Our sums over the same harmonic r²SCAN+rVV10 modes and Allen–Feldman diffusivities of our DFT code, with the cells pooled. A participation ratio is 1 where all atoms share a mode's energy equally.", "known_error": "They weren't checked against measurements. In four cells of various glasses, VASP's wavenumbers agreed within about 5 cm⁻¹ (root mean square). So small a cell describes the lowest band poorly, and overstates a localised mode's participation ratio.", "columns": ["per cent of the modes", "their mean diffusivity in mm²/s", "per cent of the conductivity at 300 K", "their mean participation ratio at Γ", "per cent of the infrared intensity at Γ, by the Born charges of cells 1 and 6"], "by_wavenumber_per_cm": {"0 to 100": [2.9, 1.616, 15.1, 0.26, 0.3], "100 to 200": [16.4, 0.651, 33.3, 0.45, 0.8], "200 to 300": [15.2, 0.537, 23.7, 0.49, 1.6], "300 to 400": [16.5, 0.379, 16.3, 0.47, 3.9], "400 to 500": [16.6, 0.209, 7.9, 0.35, 7.1], "500 to 600": [8.7, 0.119, 2.0, 0.21, 4.4], "600 to 700": [4.6, 0.103, 0.7, 0.15, 6.4], "700 to 800": [4.8, 0.039, 0.2, 0.08, 18.8], "800 to 900": [6.7, 0.063, 0.4, 0.1, 32.7], "900 to 1000": [5.2, 0.068, 0.3, 0.09, 18.5], "1000 to 1100": [2.1, 0.029, 0.0, 0.06, 5.2], "1100 to 1200": [0.4, 0.004, 0.0, 0.03, 0.3]}}, "run_times": ["r²SCAN+rVV10 relaxation, perturbation theory with a field and Allen–Feldman sums in our DFT code, 2 runs (100 atoms): 748 to 749 s each on 16 vCPUs (AMD EPYC).", "r²SCAN+rVV10 relaxation, perturbation theory and Allen–Feldman sums in our DFT code, 4 runs (100 atoms): 573 to 709 s each on 16 vCPUs (AMD EPYC)."]}